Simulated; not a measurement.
{"material": "amorphous Ti₆₄B₃₀W₆", "nominal_atomic_percent": {"B": 30.0, "Ti": 64.0, "W": 6.0}, "how_its_cells_were_made": "The learned potential PET-MAD-S 1.6 cooled 6 melts of about 100 atoms (starting temperature 2900 to 3200 K) at 79 to 88 K/ps, with its pressure corrected to DFT's, to 45% of their starting temperature, and then to 300 K in a few ps. VASP, in r²SCAN at one k-point, without spin, then relaxed each glass's atoms and volume at 0 K. So fast a quench leaves more disorder than a real glass has, and the composition may really crystallise or unmix.", "cell": "Number 5 of 6. One cell's values scatter about the glass's.", "atoms_in_the_cell": {"B": 30, "Ti": 64, "W": 6}, "structure": {"method": "A learned potential's quench, relaxed in r²SCAN by VASP.", "cubic_cell_side_angstrom": 11.041, "positions_angstrom": {"B": [[5.05, 1.29, 0.45], [2.37, 10.8, 9.17], [10.09, 1.16, 10.17], [5.4, 10.91, 4.2], [9.54, 6.3, 9.93], [4.05, 6.83, 2.82], [3.57, 9.96, 8.09], [8.38, 3.59, 6.15], [5.86, 4.0, 2.42], [5.11, 10.86, 7.78], [11.04, 5.55, 9.61], [4.44, 5.81, 7.38], [7.69, 8.65, 7.62], [9.29, 2.36, 0.06], [9.49, 10.94, 9.26], [10.89, 0.4, 6.14], [7.96, 8.07, 4.4], [8.96, 2.7, 4.76], [9.73, 8.77, 0.91], [6.53, 8.21, 1.75], [1.29, 1.36, 6.18], [9.67, 0.22, 2.71], [2.48, 8.74, 5.18], [0.85, 5.97, 4.44], [2.87, 5.14, 7.03], [6.52, 0.43, 10.82], [7.46, 7.13, 2.88], [7.81, 5.26, 5.81], [8.13, 6.31, 4.45], [1.98, 8.69, 0.94]], "Ti": [[7.18, 9.83, 5.73], [6.24, 7.0, 6.33], [9.44, 2.66, 2.44], [0.26, 9.79, 2.1], [2.87, 10.92, 0.92], [3.61, 4.52, 3.0], [7.05, 2.37, 1.03], [4.57, 3.63, 0.52], [10.5, 2.79, 6.62], [10.89, 3.22, 9.48], [2.88, 7.61, 7.29], [4.26, 9.88, 5.9], [7.63, 0.73, 3.69], [3.33, 1.16, 7.54], [7.21, 10.67, 8.63], [3.47, 9.87, 3.24], [4.28, 8.46, 1.09], [7.32, 4.42, 10.18], [2.69, 1.9, 10.16], [9.83, 9.82, 4.7], [9.08, 8.69, 9.67], [4.98, 1.89, 2.79], [8.57, 1.07, 6.32], [0.66, 4.7, 2.6], [1.8, 3.23, 7.65], [2.82, 8.53, 9.83], [6.54, 4.23, 7.45], [7.5, 6.73, 8.86], [5.75, 1.99, 9.27], [0.68, 5.56, 6.84], [0.36, 10.05, 10.36], [1.55, 9.99, 7.07], [1.42, 10.62, 4.44], [0.32, 1.54, 0.86], [3.32, 6.48, 5.04], [2.22, 5.74, 9.2], [6.57, 8.9, 10.7], [8.75, 0.04, 0.5], [1.54, 4.13, 0.25], [1.81, 7.51, 2.95], [0.25, 7.22, 0.32], [5.83, 1.33, 6.19], [9.9, 4.78, 4.81], [5.6, 8.39, 3.8], [10.84, 1.57, 4.17], [5.87, 5.66, 4.13], [3.13, 6.22, 0.66], [1.7, 3.69, 4.98], [0.17, 7.6, 8.41], [6.81, 3.26, 4.5], [4.36, 3.85, 5.85], [8.43, 2.14, 8.93], [5.39, 8.61, 8.24], [4.15, 3.98, 8.78], [5.88, 10.54, 1.81], [9.28, 4.92, 7.95], [9.9, 7.18, 3.14], [9.1, 7.35, 6.29], [3.36, 1.37, 4.83], [5.76, 6.1, 1.4], [2.21, 2.19, 2.48], [9.82, 4.64, 0.46], [4.6, 10.7, 9.96], [8.06, 4.93, 2.5]], "W": [[8.26, 9.31, 2.54], [0.55, 7.87, 5.52], [8.31, 7.03, 0.67], [5.04, 6.36, 9.65], [9.71, 9.82, 7.38], [0.42, 0.91, 8.38]]}}, "density": {"method": "The volume that VASP's r²SCAN gave after the learned potential's quench.", "known_error": "Against 31 measured amorphous metals it was 3% high on average, and its root-mean-square error in a change was 9%.", "g_per_cm3": 5.54}, "resistivity": {"method": "Calculated by the Kubo–Greenwood formula, in r²SCAN without spin, by our plane-wave PAW DFT code, at 500 eV on a shifted 3×3×3 mesh. The formula's delta function is broadened to a half-width of 0.1 eV at 1/e of its height. The conductivity is averaged over the axes. The structure is VASP's relaxed one, with no thermal motion, so the temperature enters only by the Fermi function. Spin–orbit coupling, localisation beyond the cell, and a real sample's impurities, voids and surfaces are left out.", "known_error": "It narrowly missed our bar on 93 measured amorphous metals with under 40% of Mn, Fe and Co. It was about 10% low on average, and the root-mean-square error of the logarithm was 26% (32% among films), against 53% for one constant. By a split made afterwards, the 71 that are based on transition metals give 21% against 28%, with 83% of clearly different pairs in the right order, where our bar is 85%. All ten that measure over 300 µΩ cm came out at 0.4 to 0.7 of that. Only one of the 93 held nitrogen, and none was a boride or phosphide of an early transition metal.", "at_300_k_microohm_cm": 210.0, "at_other_broadenings_microohm_cm": {"0.05 eV": 218.0, "0.2 eV": 207.0, "0.4 eV": 193.0}, "notes_on_the_results": {"cautions": ["The ten checked alloys that were calculated at over 200 µΩ cm came out at 0.5 to 1.4 of their measured values, and mostly too low."]}}, "density_of_states": {"method": "Our sums over the same levels, in r²SCAN without spin, by our plane-wave PAW DFT code, each broadened by exp(−x²/s²) with s = 0.15 eV, and counting both spins.", "known_error": "It wasn't checked against measurements. A measured Sommerfeld coefficient is larger than the bare one, by the electrons' coupling to vibrations and spins.", "at_the_fermi_level_per_ev_and_atom": 0.76}, "run_times": ["r²SCAN ground state and Kubo–Greenwood sums in our DFT code (100 atoms): 161 s on 16 vCPUs (AMD EPYC)."]}